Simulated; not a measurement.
{"formula": "Sc2AlN", "space_group": "C2/c", "property": "relaxed structure and formation energy", "method": {"name": "r²SCAN", "program": "dft", "known_error": "On compounds other than oxides and halides in our tests, it missed measured formation enthalpies by 0.06 eV per atom and volumes by 1.6% on average. Its competing phases and elements may have used any of our builds. Put on one zero, their energies agreed within 0.13 meV per atom in nine of ten, but about one magnetic run in fifty ended in another state."}, "notes": ["A learned potential took the relaxation's first steps, and DFT finished it. No distortion of lower symmetry was looked for, except any that an order of spins or orbitals brings, so the crystal may be unstable against one.", "The hull is built from a list of measured and predicted phases of these elements, in the same method. Most of those were relaxed by a learned potential and then loosely by DFT, which in a few left the potential's cell as it was.", "In our tests the cohesive energies of 22 transition metals missed by 0.4 eV per atom on average, and a compound carries its elements' errors in proportion.", "The states at the Fermi level are averaged over about 0.1 eV.", "A label such as Sc1 counts that element's sites, in the structure's order.", "The formation energy is relative to hcp Sc (ferromagnetic in r²SCAN, unlike the real metal; the moments lower that metal by about 40 meV per Sc atom), fcc Al and N₂ molecules.", "Our list of phases has no other structure of this formula, so none was compared."], "values": {"formation_energy_eV_per_atom": -1.241, "energy_above_hull_meV_per_atom": 116, "cohesive_energy_eV_per_atom": 5.35, "band_gap_eV": 0.0, "states_at_fermi_level_per_eV_per_atom": 0.33, "unenhanced_sommerfeld_coefficient_mJ_per_K2_per_mol_of_atoms": 0.79, "density_g_per_cm3": 3.37, "volume_Å3_per_atom": 16.13, "magnetic_order": "none", "dimensions_of_bonding": 3, "is_polar": false, "nearest_neighbours_Å": {"Sc–N": 2.19, "Al–Al": 2.87}, "neighbours": {"Sc1": "3 N (2 at 2.26 and 1 at 2.30 Å), 9 Sc at 3.13 to 3.26 Å and 3 Al (1 at 3.27, 1 at 3.28 and 1 at 3.29 Å)", "Sc2 and Sc3": "3 N at 2.19 to 2.23 Å, 3 Al at 2.94 to 2.95 Å and 9 Sc at 3.00 to 3.23 Å", "Al1 and Al2": "4 Al at 2.87 Å and 6 Sc at 2.94 to 3.29 Å", "N1 and N2": "6 Sc at 2.19 to 2.30 Å [NSc₆ octahedron, angles 84 to 94°]"}, "lowest_mixture_of_other_formulas": [{"formula": "Sc3AlN", "space_group": "Pm-3m", "share_of_atoms": 0.417, "formation_energy_eV_per_atom": -1.197, "structure_is_by_analogy": true}, {"formula": "ScN", "space_group": "Fm-3m", "share_of_atoms": 0.333, "formation_energy_eV_per_atom": -2.18, "structure_is_from": "the Materials Project"}, {"formula": "ScAl2", "space_group": "Fd-3m", "share_of_atoms": 0.25, "formation_energy_eV_per_atom": -0.53, "structure_is_from": "the Materials Project"}], "energy_above_that_mixture_meV_per_atom": 116}, "structure": {"cell": {"a": 9.639, "b": 5.562, "c": 14.801, "beta": 102.63}, "sites": [["Sc", "8f", 0.0511, 0.0827, 0.9067], ["Sc", "8f", 0.1105, 0.4149, 0.0813], ["Sc", "8f", 0.2236, 0.4176, 0.4187], ["Al", "4e", 0, 0.49, 0.25], ["Al", "8f", 0.2131, 0.1296, 0.2499], ["N", "4c", 0.25, 0.25, 0], ["N", "8f", 0.0814, 0.2441, 0.5001]], "relaxed_in": "r²SCAN", "before_relaxation": {"source": "a calculated one from the Open Quantum Materials Database", "space_group": "C2/c", "cell": {"a": 9.64, "b": 5.563, "c": 14.799, "beta": 102.63}, "sites": [["Sc", "8f", 0.0514, 0.0825, 0.9077], ["Sc", "8f", 0.1108, 0.4151, 0.082], ["Sc", "8f", 0.2233, 0.4176, 0.418], ["Al", "4e", 0, 0.5107, 0.25], ["Al", "8f", 0.2032, 0.1203, 0.25], ["N", "4c", 0.25, 0.25, 0], ["N", "8f", 0.0817, 0.2451, 0.5]]}}, "notes_on_the_results": {"notes": ["Through its 3 N, each Sc shares edges with 3 Sc, and corners with 9 Sc (Sc–N–Sc 92 to 180°). That count leaves out Al.", "No lower state came from starting with parallel spins."]}, "run_times": {"relaxation_and_ground_state": ["The learned potential PET-MAD, first guess at the structure, which DFT may not use (24 atoms): 12 s on 4 vCPUs (Intel Xeon).", "r²SCAN single point, 4 runs (24 atoms): from 28 s (98 k-points, light settings) to 95 s (98 k-points, spin-polarised, light settings) on 4 vCPUs, summing to 3.4 min.", "r²SCAN single point (24 atoms, 243 k-points): 3 s on one H100 GPU.", "r²SCAN relaxation (24 atoms, 120 k-points, 6 steps): 17 s on 16 vCPUs (AMD EPYC).", "r²SCAN single point with band energies (24 atoms, 120 k-points, bands at 164 k-points): 70 s on 4 vCPUs (Intel Xeon 6975P-C).", "Together these used 24 vCPU-minutes and 3 s of an H100."]}}